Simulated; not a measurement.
{"formula": "ZnCO3", "space_group": "R-3c", "property": "the elastic constants, and the bulk, shear and Young's moduli", "method": {"name": "small strains, starting from the crystal as relaxed in revTPSS", "program": "VASP 6.6.1", "run_in": "revTPSS", "as_run": ["VASP strained the relaxed crystal, in revTPSS."], "by_quantity": ["bulk modulus: revTPSS, Hill's mean"], "in_general": "The cell is strained slightly along each independent direction, its atoms are relaxed, and the elastic constants are read from the stresses, in the ground state's own method and magnetic order. The moduli are Hill's means for a dense polycrystal at 0 K. They say how a perfect crystal gives at first, and nothing of when it yields or breaks. Our DFT code, VASP or ABINIT gives the forces and stresses, and our own scripts fit the constants to them. Outside our DFT code they also relax the atoms, and they correct VASP's stress for its cutoff."}, "notes": ["VASP strained the relaxed crystal, in revTPSS."], "structure": {"cell": {"a": 4.675, "c": 15.031}, "sites": [["Zn", "6b", 0, 0, 0], ["C", "6a", 0, 0, 0.25], ["O", "18e", 0.2767, 0, 0.25]], "relaxed_in": "revTPSS", "starting_structure": "a measured one from the Crystallography Open Database"}, "values": {"bulk_modulus_in_GPa": 127, "shear_modulus_in_GPa": 55, "Young's_modulus_in_GPa": 144}, "notes_on_the_results": {"notes": ["Elastic constants in GPa (atoms relaxed under strains of about 1%, x along a and y in the plane of a and b): C₁₁ = 253, C₁₂ = 112, C₁₃ = 79.1, C₃₃ = 150, C₄₄ = 43.4, C₁₄ = 9.4.", "A polycrystal, by Hill's mean: bulk modulus 127 GPa, shear modulus 54.8 GPa, Young's modulus 144 GPa, Poisson's ratio 0.31."]}, "run_times": {"this_calculation": ["The learned potential PET-OMat, finite-difference Hessian to precondition DFT's relaxation, 4 runs (10 atoms): 9 to 10 s each on 4 vCPUs (Intel Xeon), summing to 38 s.", "VASP, revTPSS relaxation in a fixed cell for the elastic constants, 4 runs (10 atoms, 200 k-points): from 2.9 min (2 steps) to 3.1 min (3 steps) on 16 vCPUs (AMD EPYC), summing to 12 min.", "Together these used 3.3 vCPU-hours."]}}